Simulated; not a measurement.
{"property": "adsorption energy", "adsorbate": "NiCp2", "adsorbate_name": "bis(cyclopentadienyl)nickel", "adsorbate_formula": "C10H10Ni", "surface": "α-cristobalite SiO₂(101) with 4.9 single silanols per nm²", "series": ["Adsorption of compounds of Ni on α-cristobalite SiO₂(101) with 4.9 single silanols per nm², changing the ligands", "Adsorption of the compounds MCp2 on α-cristobalite SiO₂(101) with 4.9 single silanols per nm², changing the central atom M", "Adsorption of NiCp2 on hydroxylated crystalline oxides, changing the oxide", "Adsorption of NiCp2 on hydroxylated SiO₂, changing its form and face", "Adsorption of NiCp2 on the metals, nitrides and oxides that meet in selective deposition, changing the surface"], "definition": "The energy of the slab with one adsorbate, less those of the relaxed clean slab and the free adsorbate, so that a negative one means binding. It has no zero-point, thermal or spin–orbit term.", "method": "Plane-wave PAW DFT, with a dipole correction and Gaussian smearing of 0.01 eV, extrapolated to none. r²SCAN+rVV10 relaxed the slabs at a cutoff of 570 eV with the Γ point. rev-vdW-DF2, RPBE-D3, HSE06-D3 and ωB97M-V are self-consistent single points on those structures, at 510 eV (570 for ωB97M-V). D3 is the dftd3 library's, with zero damping for RPBE and Becke–Johnson damping for HSE06. The free adsorbate is in a box, at Γ, relaxed from a conformer that the learned potential OrbMol chose. The DFT code's cutoffs are the middle of a smooth edge, and its single points have its search for lower electronic states. Its runs with the adsorbate are spin-polarised, with a free moment.", "slab": "The slab was cut from the bulk crystal, with two sheets of tetrahedra. Its lowest layers are held at the bulk's places, and their cut bonds are capped with H. Its top was annealed with the learned potential PET-MAD-S 1.6, and r²SCAN+rVV10 then chose among several forms. Its cell has 64 O, 32 Si and 16 H, and one adsorbate on one side, which is 0.61 per nm².", "search": "The learned potential PET-MAD with D3 and another learned potential proposed poses from 240 starts and 48 further moves. DFT took a few steps in 15 trials, and went on to relax 5. The search was for the whole molecule, and didn't look for its reactions, whose products may lie much lower. A further search with PET-MAD, from 80 more starts, let the molecule's ligands slip on its metal, and DFT's trials include its best whole poses. Starts were put in contact, so a barrier may lie between the gas and a structure here.", "known_errors": "Against 14 measured energies of small molecules on hydroxylated silica, r²SCAN+rVV10 failed our check. It missed them by 0.51 eV on average (95% of their mean), mostly binding too strongly, and changes between like cases by 0.30 eV (326%). The other methods' errors in the energies were 83% in rev-vdW-DF2, 78% in RPBE-D3, 101% in HSE06-D3 and 93% in ωB97M-V. All but one of those cases set a powder against the best site of a small patch of glass, which has deep hollows and strained Si. They leave out additions across a Si–O bond, by a rule made after the first results. On quartz, the one crystal, r²SCAN+rVV10's error was 5%. None of those adsorbates had Ni. In 76 adsorptions of molecules on silicon and, less often, its oxide and nitride, mostly weak ones, the mean differences from our values corrected to CCSD(T) were 8% (0.05 eV) for r²SCAN+rVV10, 10% for rev-vdW-DF2, 12% for ωB97M-V, 15% for RPBE-D3 and 17% for HSE06-D3. In 70 random cases, two searches that were at least as thorough as this one differed by over 0.05 eV in five (by up to 1.2 eV, or about 50%), and in a sixth only one of them found a minimum with the molecule whole. So a lower structure is missed in a few per cent or more. In 25 cases, 1.3 to 2 times the area moved the energy by 0.02 eV on average (1%), and 0.19 at most. In 27 cases on nine crystalline faces, a slab half as thick again moved it by 0.01 eV on average (1%) and 0.08 at most, but on rutile TiO₂(110) the thickness moved it by up to 0.3 eV (12%).", "adsorption_energy_eV": {"r²SCAN+rVV10": -0.7, "rev-vdW-DF2": -0.56, "RPBE-D3": -0.56, "HSE06-D3": -0.73, "ωB97M-V": -0.73}, "agreement": "The 5 functionals agree on the sign. They span 0.17 eV, or 24% of r²SCAN+rVV10's value.", "log10_of_the_desorption_rate_per_s": {"about": "Only an estimate, which takes the binding energy for the barrier. Its prefactor of 1e16 per second is assumed, and could be off by two or three powers of ten. Each 0.1 eV of error in the energy is about another, and r²SCAN+rVV10 mostly binds too strongly, so the true rate is probably higher, and may lie outside the range. A reaction may come first.", "150 °C": {"r²SCAN+rVV10": 8, "range_over_the_functionals": [7, 9]}, "300 °C": {"r²SCAN+rVV10": 10, "range_over_the_functionals": [10, 11]}}, "in_r²SCAN+rVV10": {"geometry": {"about": "A bond here is a distance within 0.4 Å of the sum of two covalent radii, or 0.3 Å with H.", "binding": "No atom of it is within bonding distance of the surface, and it has no ordinary hydrogen bond.", "pair_that_comes_nearest_to_a_bond_ang": {"adsorbate C to surface H": 2.43}, "height_of_its_lowest_C_over_the_outermost_O_ang": 0.7, "its_most_changed_bonds_free_and_adsorbed_ang": {"Ni–C": [[2.168, 2.139], [2.168, 2.196], [2.168, 2.148], [2.168, 2.148]]}, "largest_move_in_the_slab_but_for_H_ang": {"O": 0.37}, "shortest_distance_to_its_periodic_images_ang": 7.39}, "parts_of_the_energy_eV": {"straining_the_slab": 0.18, "straining_the_adsorbate": 0.01, "joining_the_two_in_those_shapes": -0.89}, "rVV10's_term_within_the_whole_eV": -0.37, "bader_charges_e": {"net_on_the_adsorbate's_atoms": 0.03}, "dipole_of_the_free_adsorbate_debye": 0.0, "shift_of_the_vacuum_level_on_adsorption_eV": -0.44, "moments_muB": {"free_adsorbate": 2.0, "clean_slab": 0.0, "slab_with_the_adsorbate": 2.0, "of_which_on_the_adsorbate_by_hirshfeld": 1.98}, "structure": {"about": "In Å, from the slab's nearest atom, with z along the outward normal.", "cell_ang": [[12.857, 0.0, 0.0], [-2.052, 12.692, 0.0], [0.0, 0.0, 29.0]], "adsorbate": ["Ni 2.34 0.12 2.03", "C 1.07 -0.43 3.70", "C 0.35 -0.66 2.50", "C 1.08 -1.62 1.74", "C 2.24 -1.98 2.47", "C 2.24 -1.25 3.69", "H 0.79 0.26 4.49", "H -0.57 -0.18 2.22", "H 0.81 -2.01 0.76", "H 3.00 -2.66 2.13", "H 2.99 -1.29 4.46", "C 4.15 0.56 0.92", "C 4.16 1.34 2.10", "C 3.02 2.19 2.09", "C 2.30 1.94 0.89", "C 3.00 0.93 0.17", "H 4.86 -0.20 0.64", "H 4.90 1.28 2.89", "H 2.75 2.89 2.86", "H 1.39 2.43 0.58", "H 2.70 0.51 -0.78"], "nearest_atoms_of_the_slab": ["H 0.00 0.00 0.00", "H 4.59 2.73 -0.22", "O -0.51 -3.23 -0.93", "H -0.77 -3.75 -0.18", "O 1.96 -1.43 -2.35", "O 0.82 1.97 -1.95", "O 3.30 2.06 -2.83", "O 3.15 -3.01 -0.54", "O -0.73 0.38 -0.50", "O 4.54 -1.27 -1.94", "H 2.99 -3.96 -0.55", "Si 3.29 -2.29 -1.99", "O 4.92 3.22 -0.98", "Si 1.84 2.72 -2.95", "Si 4.81 2.46 -2.42", "Si -0.45 0.97 -1.98", "O 5.66 1.09 -2.44", "Si 5.56 -0.46 -2.89", "O 2.00 4.28 -2.53", "O -0.21 -0.19 -3.08", "Si 0.78 -1.41 -3.45", "H -3.26 0.01 -0.55"]}}, "orbital_levels_from_the_vacuum_eV": {"about": "A thin slab's edges differ from a thick crystal's, and may be those of either face. An empty level within 1.2 eV of the vacuum is left out.", "r²SCAN+rVV10": {"clean_slab_over_the_whole_zone": {"highest_filled": -8.31, "lowest_empty": -1.59}, "free_adsorbate": {"highest_filled": -4.05, "lowest_empty": -2.15}, "with_the_adsorbate_on_the_mesh": {"highest_filled": -4.27, "lowest_empty": -2.41, "shares_of_those_on_the_adsorbate": [0.98, 0.98]}}, "HSE06": {"clean_slab_over_the_whole_zone": {"highest_filled": -9.17, "lowest_empty": -1.4}, "free_adsorbate": {"highest_filled": -4.79, "lowest_empty": -1.28}, "with_the_adsorbate_on_the_mesh": {"highest_filled": -4.98, "lowest_empty": -1.51, "shares_of_those_on_the_adsorbate": [0.98, 0.97]}}}, "runs_below": "They are those on the slab with its adsorbate, and any that ran out of memory. The references' had like inputs, and are left out with their warnings. The first steps were stopped after six on purpose, which the DFT code can call a failure.", "run_times": ["relaxations with a learned potential, and not DFT (133 atoms): 43 s on one shared H100.", "search for poses with the learned potential PET-MAD-S 1.6.0 and D3, 2 runs (133 atoms): 1,776 to 1,780 s each on 16 vCPUs (AMD EPYC).", "r²SCAN+rVV10 first steps from several poses in the DFT code, 4 runs (133 atoms): 266 to 1,024 s each on 8 vCPUs (AMD EPYC, Intel Xeon).", "r²SCAN+rVV10 relaxation, 7 runs (133 atoms): 97 to 914 s each on 8 vCPUs (AMD EPYC).", "r²SCAN+rVV10 single point, 2 runs (133 atoms): 202 to 391 s each on 8 vCPUs (AMD EPYC).", "rev-vdW-DF2 and RPBE single points (133 atoms): 206 s on 8 vCPUs (AMD EPYC).", "HSE06 single point (133 atoms): 28 s on one H200.", "ωB97M-V single point (133 atoms): 57 s on one H200."]}